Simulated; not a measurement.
{"title": "Cl₂ breaking its Cl–Cl bond, on bare bixbyite Y₂O₃(111)", "sort": "an etchant's dissociation", "process": "chemical etching, by neutral molecules or atoms in a vacuum, with no ions, light or solvent", "equation": "the surface + Cl₂(g) → Cl (on 1 O) + Cl (on 3 Y)", "notation": "A star marks an atom that is bound to the rest of the solid, a dot a dangling bond, and (g) one molecule or atom in the gas.", "surface": "bare bixbyite Y₂O₃(111).", "molecules": ["Cl₂, chlorine"], "series": [{"series": "A molecule breaks one of its bonds on a bare surface (the surface: bare bixbyite Y₂O₃(111))", "what_changes": "the etchant", "here": "Cl₂"}, {"series": "A molecule breaks one of its bonds on a bare surface (the etchant: Cl₂)", "what_changes": "the surface and its site", "here": "bare bixbyite Y₂O₃(111)"}], "method": {"slab": "The slab was cut from the bulk crystal, with 3 trilayers, of which the lowest is held. Its back is bare and relaxed. For this record DFT relaxed all but the 40 held atoms of the slab's 120 (Y₄₈O₇₂), in a periodic cell of 14.97 by 14.97 Å at 120° (1.94 nm²) that is 25 Å high. The cell's sides and the held atoms' places were set beforehand, with our DFT code, another plane-wave PAW code.", "dft": "Plane-wave PAW DFT in VASP 6.6.1, with a cutoff of 500 eV, the Γ point alone, Gaussian smearing of 0.01 eV and a dipole correction. Each gas is one molecule in a box, at the same cutoff. The PAW datasets are VASP's Cl_h, O_GW_new and Y_sv, whose projectors are applied in real space on slabs. Structures were converged on r²SCAN+rVV10's own forces, to 0.03 eV/Å unless a doubt says otherwise, by our optimiser, in which a learned potential only chooses the next point. Each energy is then a single point from a fresh start, with its total moment held at a whole number. Where a closed shell on a slab had orbitals that polarise easily, or a narrow gap, a start with opposed moments was tried too, and a triplet if that won, if the gap was narrow or, in r²SCAN+rVV10, if one atom had filled and empty levels close together. A molecule with a small gap was tried at other total moments. Other methods began from r²SCAN+rVV10's moments, and on a slab kept an open shell's total. The lowest state is given, and that search can miss a lower one. The values in HSE06-D3(BJ), rev-vdW-DF2 and RPBE are such single points on r²SCAN+rVV10's structures, and not those methods' own minima or saddles. RPBE has no dispersion term, so can put a state that dispersion binds, as it does a large adsorbed molecule, far too high. Short launches in RPBE start each run, seed its spins, and print the charges of r²SCAN+rVV10's orbitals, which they then hold still. Their energies and forces, of which VASP can warn, aren't used. HSE06's exact exchange is on VASP's coarser grid (PRECFOCK = Fast), which by an estimate puts about 1% of such cases off by 0.02 to 0.05 eV, or over 10% of a small value.", "search": "Paths were searched with the potential PET-MAD (PET-MAD-S 1.6, learned from r²SCAN without spin), with D3(BJ) added. From 9 choices of reacting atoms it relaxed 144 poses with the bonds half made, tried to climb from 27 of them to saddles, and drove the bonds from 10 other starts, and found 13 paths, repeats included. One of the lowest paths was then tried in DFT. A lower path, or another reaction altogether, may exist. Any barrier between the gas and the path's start wasn't searched for in DFT. Beside those counts, a second search from 40 new starts, with another learned potential, offered DFT no further path.", "zero_point_terms": "They are harmonic, from the vibrations of 10 atoms at and around the reacting bonds, with all the others held. DFT's are from central differences of 0.03 Å, which soften the turning of an X–H, so that a free H₂'s or HF's reads up to about 200i cm⁻¹. "}, "known_errors": ["This sort of step hasn't been checked against measurements. Where 17 saddles from the same search were set against experiments, mostly for small molecules on silicon and metals, r²SCAN+rVV10's energy from the gas was off by 0.38 eV on average (70% of their mean size), and too low in 16. These checks, and any counts of repeated searches, are from calculations in our DFT code, another code. The quickest 26 of 28 steps that were searched afresh in both codes had the same sort of outcome, though in one a search found only a part of the path. Their r²SCAN+rVV10 barriers and other energies differed by a mean 0.018 eV (under 2%), and by at most 0.05 eV but for two reaction energies (0.13 and 0.28 eV), whose searches probably found different products. The other 2 weren't compared.", "In a random 44 steps with a whole barrier, a harder search from another seed moved that by a mean 0.04 eV (3%), and lowered no highest saddle by over 0.05 eV, but in two it found only a barrier 0.3 or 0.5 eV (5 or 48%) higher. Of eight with a partial or stray path, it lowered one by 1.05 eV (75% of those barriers' mean). Of 11 with no barrier, it gave a saddle in one. ", "Energies are electronic ones, extrapolated to no smearing, with no zero-point, thermal or entropy terms and no spin–orbit coupling. They hold for this slab and coverage, and the slab's size wasn't varied for this case."], "reacting_bonds": {"mechanism_searched": "One Cl–Cl bond parts. The halves were drawn towards open atoms of the surface, but are free to end anywhere, or to part further.", "site_and_mechanism": "with Cl drawn to Y and Cl to O", "bonds_to_break": ["Cl121–Cl122"], "pairs_that_the_search_drew_together": ["Y99–Cl121", "O109–Cl122"]}, "outcome": "No barrier was found along this path. DFT followed it downhill to the reacted state. It starts 0.20 eV below the reactants apart, with the gas's nearest atom 3.4 Å from one of the surface's. The gas can also stay whole, as the adsorbed complex, and the barrier from that is unknown. The lowest product found is another form of Cl (on 1 O) + Cl (on 3 Y). ", "values": [{"quantity": "barrier from the path's start to its end", "definition": "No saddle was found, in r²SCAN+rVV10. The other methods didn't test that.", "eV": {"r²SCAN+rVV10": 0.0}}, {"quantity": "reaction energy", "definition": "The energy of the path's end less that of the reactants apart. It's negative where the step releases energy. The product is the minimum in which this path ends, and may not be the lowest.", "eV": {"r²SCAN+rVV10": -2.41, "HSE06-D3(BJ)": -2.42, "rev-vdW-DF2": -2.13, "RPBE": -1.45}, "agreement": "The slab's 3 methods with dispersion agree on the sign, and span 0.29 eV, or 12% of r²SCAN+rVV10's value. RPBE, without dispersion, has the same sign as r²SCAN+rVV10.", "zero_point_term_to_add_eV": {"r²SCAN+rVV10": 0.03}}, {"quantity": "reaction energy to the lowest product found", "definition": "The energy of the same bond's splitting, to the lowest product found, which DFT met as it tried other paths and adsorbed forms, and relaxed again. No path to that product was calculated. This case's series take this value. In it Cl121 is bonded to Y103, Y99 and Y97; Cl122 is bonded to O115 and Y106.", "eV": {"r²SCAN+rVV10": -2.71, "HSE06-D3(BJ)": -2.73, "rev-vdW-DF2": -2.42, "RPBE": -1.77}, "agreement": "The slab's 3 methods with dispersion agree on the sign, and span 0.31 eV, or 11% of r²SCAN+rVV10's value. RPBE, without dispersion, has the same sign as r²SCAN+rVV10."}], "states": {"about": "All of these are r²SCAN+rVV10's, unless a key names another method. An atom's number is its place in the cell, and a bonded neighbour is any atom within about 1.3 times the sum of the covalent radii, which at a saddle can be a mere contact. Energies count from the surface before the step, with any arriving gas far away. A slab's gap and edges are those of the whole thin slab at its k-points, surface states and underside included, so they aren't the material's own. Where a molecule has no bound empty level, its LUMO is a state of its box. The dipole is the whole cell's, and is positive where its positive end is on top. Bader's charges are from VASP's smooth valence density, in basins that critic2 found, and in tests lay up to 0.23 e from those of our DFT code (about 6% of Si's, and 10% of H's). ", "in_order": [{"state": "the surface before the step", "is": "a minimum", "bonded_neighbours_Å": {"Y99": "O113 2.17, O77 2.19, O109 2.23, O88 2.27, O90 2.36", "O109": "Y99 2.23, Y107 2.24, Y106 2.24"}, "bader_charges_e": {"Y99": 2.19, "O109": -1.47}, "gap_eV": {"r²SCAN+rVV10": 3.49, "HSE06-D3(BJ)": 4.36}, "band_edges_from_the_vacuum_eV": {"r²SCAN+rVV10": {"highest_filled": -5.72, "lowest_empty": -2.22}, "HSE06-D3(BJ)": {"highest_filled": -6.38, "lowest_empty": -2.01}}, "dipole_e_Å": -0.02}, {"state": "the arriving gas", "is": "a molecule of Cl₂", "lengths_Å": {"Cl121–Cl122": 1.99}, "bonded_neighbours_Å": {"Cl121": "Cl122 1.99", "Cl122": "Cl121 1.99"}, "bader_charges_e": {"Cl121": 0.0, "Cl122": 0.0}, "homo_lumo_gap_eV": {"r²SCAN+rVV10": 3.5, "HSE06-D3(BJ)": 4.8}}, {"state": "the adsorbed complex", "is": "a minimum off the path, the lowest that was found with the gas whole, which may lie at another site", "energy_eV": -0.81, "lengths_Å": {"Cl121–Cl122": 2.29, "Cl122–Y107": 2.85, "Cl122–Y104": 2.87}, "bonded_neighbours_Å": {"Y104": "O117 2.16, O79 2.18, O111 2.22, O87 2.32, O110 2.39, Cl122 2.87", "Y107": "O116 2.13, O109 2.19, O78 2.21, O110 2.38, O89 2.38, Cl122 2.85", "Cl121": "Cl122 2.29, Y106 3.11", "Cl122": "O110 2.03, Cl121 2.29, Y107 2.85, Y104 2.87"}, "bader_charges_e": {"Y104": 2.18, "Y107": 2.18, "Cl121": -0.38, "Cl122": -0.06, "sum over the atoms from the gas": -0.44}, "gap_eV": {"r²SCAN+rVV10": 2.38, "HSE06-D3(BJ)": 3.46}, "dipole_e_Å": -0.44}, {"state": "the path's start", "is": "no minimum, but the point from which DFT's free relaxation began, as the potential's search placed it", "energy_eV": -0.2, "lengths_Å": {"Cl121–Cl122": 1.99, "Y99–Cl121": 4.91, "O109–Cl122": 3.37}}, {"state": "the path's end", "is": "a minimum", "energy_eV": -2.41, "lengths_Å": {"Cl121–Cl122": 3.98, "Y99–Cl121": 2.83, "O109–Cl122": 1.71}, "bonded_neighbours_Å": {"Y99": "O113 2.16, O90 2.20, O77 2.25, O88 2.28, O109 2.52, Cl121 2.83, Cl122 3.29", "O109": "Cl122 1.71, Y107 2.40, Y106 2.43, Y99 2.52", "Cl121": "Y99 2.83, Y97 2.94, Y103 2.96", "Cl122": "O109 1.71, Y106 3.11, Y99 3.29"}, "bader_charges_e": {"Y99": 2.19, "O109": -0.93, "Cl121": -0.81, "Cl122": 0.09, "sum over the atoms from the gas": -0.72}, "gap_eV": {"r²SCAN+rVV10": 2.25, "HSE06-D3(BJ)": 3.56}, "dipole_e_Å": -0.28}]}, "structures": {"about": "Positions in Å of the reacting groups and the atoms that hold them, with the vacuum along +z. The minima and saddles are r²SCAN+rVV10's. The slab is periodic in its plane, so two bonded atoms may be printed a cell apart.", "the path's start": "O77 7.14 0.07 10.84; O88 9.46 0.76 12.41; O90 7.80 -2.21 12.68; Y97 9.66 -3.42 12.79; Y99 7.38 0.09 13.03; Y103 11.56 0.19 13.16; Y106 9.37 3.01 13.24; Y107 5.39 3.36 13.24; O109 7.30 2.25 13.63; O113 5.50 -0.83 13.59; Cl121 6.74 -0.39 17.87; Cl122 7.21 1.26 16.85", "the path's end": "O77 7.18 0.05 10.88; O88 9.45 0.86 12.41; O90 7.72 -2.31 12.52; Y97 9.69 -3.33 12.88; Y99 7.55 -0.20 13.09; Y103 11.50 0.13 13.29; Y106 9.50 3.04 13.23; Y107 5.23 3.45 13.21; O109 7.26 2.24 13.68; O113 5.55 -0.83 13.57; Cl121 9.45 -1.23 14.92; Cl122 7.43 2.17 15.38"}, "run_times": ["search for the step's paths with the learned potential PET-MAD and D3(BJ) (122 atoms): 4,238 s on 16 vCPUs (AMD EPYC).", "starts for a second search with the learned potential PET-MAD and D3(BJ) (122 atoms): 384 s on 8 vCPUs (AMD EPYC).", "searches for saddles and their ends with a learned potential, and not DFT (122 atoms): 181 s on one shared H100.", "r²SCAN+rVV10 relaxation in VASP, with the learned potential PET-MAD choosing the steps, 4 runs (120 to 122 atoms): 1,046 to 8,675 s each on 32 vCPUs (AMD EPYC, Intel Xeon).", "r²SCAN+rVV10 single point in VASP, after a rough start in RPBE, 6 runs (120 to 122 atoms): 574 to 794 s each on 32 vCPUs (AMD EPYC, Intel Xeon).", "r²SCAN+rVV10 relaxation of a molecule in VASP, with the learned potential PET-MAD choosing the steps (2 atoms): 92 s on 8 vCPUs (AMD EPYC).", "r²SCAN+rVV10 single point of a molecule in VASP, after a rough start in RPBE (2 atoms): 130 s on 8 vCPUs (AMD EPYC).", "r²SCAN+rVV10 search for saddles and their ends in VASP, with the learned potential PET-MAD choosing the steps (122 atoms): 6,349 s on 32 vCPUs (AMD EPYC).", "rev-vdW-DF2 single point in VASP, after a rough start in RPBE, 4 runs (120 to 122 atoms): 452 to 691 s each on 16 vCPUs (AMD EPYC, Intel Xeon).", "RPBE single point in VASP, after a rough start in RPBE, 4 runs (120 to 122 atoms): 422 to 574 s each on 16 vCPUs (AMD EPYC, Intel Xeon).", "HSE06-D3(BJ) single point in VASP, after a rough start in RPBE, 4 runs (120 to 122 atoms): 1,695 to 2,807 s each on 32 vCPUs (AMD EPYC, Intel Xeon).", "rev-vdW-DF2 single point of a molecule in VASP, after a rough start in RPBE (2 atoms): 137 s on 8 vCPUs (AMD EPYC).", "RPBE single point of a molecule in VASP, after a rough start in RPBE (2 atoms): 50 s on 8 vCPUs (AMD EPYC).", "HSE06-D3(BJ) single point of a molecule in VASP, after a rough start in RPBE (2 atoms): 31 s on 8 vCPUs (AMD EPYC).", "r²SCAN+rVV10 force constants by finite differences in VASP, 3 runs (120 to 122 atoms): 8,591 to 13,225 s each on 32 vCPUs (AMD EPYC, Intel Xeon).", "r²SCAN+rVV10 force constants by finite differences in VASP (2 atoms): 271 s on 8 vCPUs (AMD EPYC)."]}